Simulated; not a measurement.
{"material": "amorphous Si₈₉Al₁₁ oxynitride with 85% N", "family": "silicate glasses and oxynitrides", "design": {"base": "Si", "second": "Al", "second_percent": 11, "third": null, "third_percent": 0, "fourth": null, "fourth_percent": 0, "nitrogen": 85}, "nominal_atomic_percent": {"Al": 4.65, "N": 49.06, "O": 8.66, "Si": 37.63}, "method": "One cell of this glass, which learned potentials quenched from the melt and DFT then relaxed. One cell's values scatter about the glass's. Springs kept the hot anions from pairing. So fast a quench leaves more disorder than a real glass has, and the composition may really crystallise or unmix. VASP then calculated the cells in r²SCAN+rVV10 at one k-point, without spin. A cell counts as relaxed if no force is over 0.15 eV/Å. A learned potential proposes how the ions follow a strain or a field, and directions in which it slides are pinned. That can leave one cell's modulus a fifth too high. The moduli are Voigt's averages, an upper bound. Neighbours are counted within 1.32 times the cation's usual distance to its three nearest anions, and their means are over the cations. The mean bond length averages each kind of bond's median. The formation energy is from the elements' crystals and molecules, whose runs had their own cutoff and k-meshes, with no correction. The electrons' responses are plain r²SCAN's. The spectrum is of independent electrons on a finer mesh, with the empty bands raised by HSE06's shift. Tauc's line is fitted where α is 30,000 to 200,000 per cm, and no gap is given where it ends well below the cells' lowest transitions. The index is at 633 nm, from ε∞ in a finite field, with that spectrum's dispersion.", "check_against_measurements": {"summary": "Against measurements on dense films and bulk glasses of oxides and oxynitrides, this method's mean error, and its root-mean-square error in a change, were: density 1% low and 5% (45 cases); Young's modulus 18% low and 21% (29 cases); index 1% high and 3% (34 cases); dielectric constant κ 3% low and 37% (76 cases); Tauc gap 13% low and 23% (31 cases, and 1 with no value). Over amorphous materials of all sorts, they were 1% high and 2% for 50 bond lengths, and 1% high and 13% for 53 coordination numbers. No formation energy or thermal conductivity was compared.", "properties": {"density": {"bar": "met", "least_change_taken_as_resolved": "12%"}, "Young's modulus": {"bar": "missed, with an error in a change of 21% (23% among films), against a bar of 11% and 64% for predicting no change", "least_change_taken_as_resolved": "26%"}, "refractive index": {"bar": "missed, with an error in a change of 4.1% among films, against a bar of 3.5% and 19% for predicting no change", "least_change_taken_as_resolved": "7%"}, "dielectric constant κ": {"bar": "missed, with an error in a change of 37% (45% among films), against a bar of 15% and 90% for predicting no change", "least_change_taken_as_resolved": "45%"}, "Tauc gap": {"bar": "missed, with an error in a change of 23%, against a bar of 9% and 39% for predicting no change", "least_change_taken_as_resolved": "26%"}, "mean bond length": {"bar": "missed, with an error in a change of 2.7% among films, against a bar of 2% and 22% for predicting no change", "least_change_taken_as_resolved": "4%"}, "mean coordination number": {"bar": "missed, with an error in a change of 13% (15% among films), against a bar of 10% and 69% for predicting no change", "least_change_taken_as_resolved": "17%"}}}, "atoms_in_the_cell": {"Al": 5, "N": 51, "O": 9, "Si": 39}, "density_g_per_cm3": 3.049, "youngs_modulus_gpa": 249.401, "mean_coordination": 4.068, "mean_bond_length_angstrom": 1.748, "formation_energy_ev_per_atom": -1.365, "bulk_modulus_gpa": 174.157, "shear_modulus_gpa": 98.865, "failures": [], "structure_from_the_learned_potential": {"cubic_cell_side_angstrom": 10.443, "positions_angstrom": {"Al": [[5.236, 0.897, 4.104], [9.86, 9.759, 5.488], [3.157, 6.048, 5.429], [0.003, 6.178, 1.403], [9.149, 4.605, 4.581]], "N": [[2.063, 2.583, 10.167], [3.178, 7.573, 6.408], [4.296, 2.569, 4.046], [5.036, 5.514, 5.16], [4.043, 1.25, 7.396], [5.791, 5.739, 0.094], [9.984, 8.927, 8.539], [10.296, 3.707, 5.895], [1.408, 1.797, 6.071], [7.736, 5.653, 5.366], [9.512, 6.308, 7.475], [6.62, 10.441, 5.052], [6.073, 7.825, 3.78], [10.053, 7.484, 2.661], [8.605, 8.415, 5.396], [10.237, 6.075, 4.897], [4.448, 6.444, 2.45], [7.811, 3.037, 0.799], [5.593, 8.487, 0.777], [10.421, 4.372, 0.818], [3.366, 8.808, 2.441], [2.269, 7.04, 4.058], [8.081, 9.711, 2.814], [8.122, 2.322, 5.803], [7.505, 7.604, 9.159], [6.235, 4.737, 2.71], [2.164, 5.038, 9.697], [2.861, 4.266, 5.646], [5.346, 10.295, 2.481], [8.989, 1.012, 9.592], [3.824, 3.851, 1.434], [1.815, 6.672, 1.289], [0.815, 8.704, 5.172], [2.949, 1.187, 1.99], [6.645, 0.665, 0.513], [1.485, 2.804, 3.546], [9.738, 0.48, 6.926], [6.337, 7.761, 6.464], [2.324, 10.011, 7.695], [2.193, 7.918, 9.098], [9.659, 1.045, 4.428], [4.852, 8.931, 8.342], [3.928, 0.345, 10.108], [6.629, 2.111, 8.516], [8.864, 3.799, 2.999], [5.593, 3.215, 6.497], [6.971, 1.816, 3.197], [1.177, 10.442, 10.228], [4.511, 3.729, 9.084], [3.206, 10.207, 4.847], [10.125, 1.62, 1.597]], "O": [[9.513, 9.324, 0.737], [6.303, 5.43, 7.77], [8.279, 3.947, 7.734], [4.132, 6.323, 8.479], [7.939, 7.246, 1.302], [7.414, 9.885, 7.928], [0.169, 3.812, 8.525], [10.356, 6.737, 10.023], [1.071, 10.342, 3.054]], "Si": [[6.524, 8.534, 7.98], [4.494, 3.746, 5.299], [9.004, 6.8, 5.829], [1.727, 6.627, 10.065], [1.524, 3.289, 5.271], [0.373, 1.39, 3.154], [8.869, 8.505, 1.996], [5.722, 6.123, 3.668], [0.911, 3.887, 9.937], [10.033, 0.375, 0.38], [7.485, 1.813, 10.011], [1.214, 9.337, 8.857], [5.03, 5.095, 1.531], [3.903, 10.347, 8.447], [5.028, 2.513, 7.971], [6.361, 6.055, 6.274], [2.694, 10.258, 3.061], [7.227, 2.911, 7.073], [6.939, 8.728, 5.067], [7.031, 0.362, 2.185], [3.57, 7.755, 8.031], [9.928, 1.893, 6.023], [3.251, 3.8, 10.228], [6.711, 7.291, 0.216], [5.227, 10.197, 0.637], [9.422, 3.22, 1.482], [2.455, 1.023, 0.31], [5.249, 5.286, 8.973], [7.845, 1.176, 4.589], [3.127, 2.726, 2.748], [2.476, 8.552, 5.242], [2.864, 7.171, 2.452], [8.961, 10.336, 8.256], [9.729, 4.56, 7.416], [5.118, 8.524, 2.473], [9.286, 7.374, 8.829], [2.633, 0.73, 6.425], [0.479, 7.367, 4.119], [7.288, 3.4, 2.463]]}}, "structure_relaxed_by_dft": {"cubic_cell_side_angstrom": 10.438, "positions_angstrom": {"Al": [[5.225, 0.886, 4.096], [9.853, 9.757, 5.491], [3.158, 6.042, 5.43], [10.425, 6.176, 1.39], [9.143, 4.613, 4.58]], "N": [[2.062, 2.584, 10.165], [3.186, 7.567, 6.407], [4.294, 2.559, 4.041], [5.031, 5.514, 5.157], [4.029, 1.259, 7.398], [5.809, 5.728, 0.101], [9.978, 8.922, 8.533], [10.288, 3.706, 5.891], [1.406, 1.802, 6.072], [7.734, 5.649, 5.366], [9.517, 6.3, 7.474], [6.602, 10.433, 5.051], [6.072, 7.825, 3.779], [10.07, 7.488, 2.649], [8.6, 8.414, 5.397], [10.233, 6.075, 4.895], [4.448, 6.446, 2.444], [7.802, 3.041, 0.805], [5.597, 8.477, 0.771], [10.414, 4.374, 0.813], [3.359, 8.798, 2.443], [2.275, 7.031, 4.065], [8.079, 9.711, 2.813], [8.114, 2.306, 5.805], [7.505, 7.599, 9.152], [6.227, 4.729, 2.723], [2.162, 5.035, 9.679], [2.859, 4.263, 5.636], [5.337, 10.278, 2.476], [8.974, 1.012, 9.59], [3.822, 3.846, 1.436], [1.815, 6.652, 1.289], [0.814, 8.711, 5.157], [2.957, 1.183, 1.986], [6.624, 0.68, 0.517], [1.483, 2.792, 3.545], [9.75, 0.483, 6.932], [6.34, 7.758, 6.463], [2.325, 9.994, 7.678], [2.192, 7.916, 9.094], [9.654, 1.033, 4.431], [4.85, 8.927, 8.34], [3.922, 0.343, 10.096], [6.625, 2.12, 8.516], [8.859, 3.802, 3.003], [5.591, 3.211, 6.489], [6.96, 1.812, 3.199], [1.174, 0.006, 10.214], [4.513, 3.731, 9.082], [3.198, 10.206, 4.843], [10.115, 1.626, 1.594]], "O": [[9.506, 9.324, 0.736], [6.306, 5.424, 7.766], [8.283, 3.932, 7.73], [4.141, 6.329, 8.501], [7.948, 7.235, 1.304], [7.413, 9.883, 7.926], [0.171, 3.797, 8.516], [10.349, 6.735, 10.018], [1.071, 10.342, 3.025]], "Si": [[6.519, 8.533, 7.981], [4.492, 3.74, 5.288], [9.002, 6.8, 5.829], [1.731, 6.622, 10.06], [1.521, 3.286, 5.266], [0.366, 1.39, 3.148], [8.872, 8.502, 1.999], [5.719, 6.125, 3.667], [0.913, 3.884, 9.928], [10.028, 0.381, 0.378], [7.477, 1.817, 10.011], [1.211, 9.335, 8.849], [5.034, 5.089, 1.531], [3.903, 10.344, 8.438], [5.026, 2.516, 7.968], [6.357, 6.053, 6.272], [2.694, 10.249, 3.054], [7.221, 2.907, 7.067], [6.93, 8.724, 5.068], [7.021, 0.36, 2.182], [3.57, 7.75, 8.032], [9.92, 1.895, 6.021], [3.249, 3.803, 10.218], [6.715, 7.282, 0.216], [5.22, 10.183, 0.631], [9.416, 3.228, 1.482], [2.454, 1.025, 0.309], [5.261, 5.283, 8.976], [7.832, 1.169, 4.589], [3.121, 2.724, 2.744], [2.476, 8.553, 5.25], [2.857, 7.168, 2.45], [8.959, 10.335, 8.253], [9.73, 4.552, 7.41], [5.113, 8.505, 2.469], [9.284, 7.369, 8.824], [2.631, 0.733, 6.416], [0.487, 7.363, 4.117], [7.284, 3.395, 2.471]]}}, "run_times": ["melt and quench on the learned potential PET-MAD-S 1.6 (with VASP's single points, to correct its pressure), 6 runs (99 to 104 atoms): 5,078 to 7,596 s each on 4 vCPUs (AMD EPYC, Intel Xeon).", "r²SCAN+rVV10 relaxation in VASP, 6 runs (99 to 104 atoms): 167 to 816 s each on 16 vCPUs (AMD EPYC, Intel Xeon).", "r²SCAN response to a field in VASP, 4 runs (99 to 104 atoms): 410 to 792 s each on 16 vCPUs (AMD EPYC, Intel Xeon).", "r²SCAN+rVV10 force constants in VASP, 4 runs (99 to 104 atoms): 323 to 554 s each on 16 vCPUs (AMD EPYC, Intel Xeon).", "r²SCAN+rVV10 elastic constants in VASP, 6 runs (99 to 104 atoms): 454 to 720 s each on 16 vCPUs (AMD EPYC, Intel Xeon).", "HSE06 levels in VASP, 4 runs (99 to 104 atoms): 74 to 134 s each on 16 vCPUs (AMD EPYC, Intel Xeon).", "r²SCAN optical spectrum in VASP, 4 runs (99 to 104 atoms): 276 to 479 s each on 16 vCPUs (AMD EPYC, Intel Xeon)."]}